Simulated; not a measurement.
{"material": "amorphous ZrO₂", "defect": "Re in place of Zr", "method": "These results are calculated by density functional theory, in the hybrid HSE06 unless a key names another functional. The film is modelled by 6 periodic cells, with no surface, which were chosen from 12 for a low energy and a wide gap. First the learned potential PET-MAD-S 1.6 quenched them from the melt at about 70 K/ps, with springs to keep hot anions from pairing. r²SCAN then aged each by keeping whichever of over 100 local disturbances lowered it, and r²SCAN+rVV10 relaxed it to zero stress. Plain r²SCAN then relaxed its atoms once more. Each site is a random Zr atom of a cell. The film only relaxes about the defect, and isn't melted or annealed with it, so an impurity that was there during growth may be bonded otherwise. Our plane-wave PAW DFT code relaxed each charge at fixed volume and spin, first in r²SCAN (500 eV) from distorted starts and from the neighbouring charges' structures, and then in HSE06 (450 eV) from the best of those, at Γ. Spin–orbit coupling and zero-point motion are left out. Charged cells have Kumagai and Oba's correction, and vertical levels that of Gake et al., both in our own code, with the film's dielectric constants from perturbation theory in r²SCAN, at Γ in one to three of its cells.", "known_error": "In our tests, mostly on vacancies, H and main-group guests in oxides and nitrides, a site's thermodynamic level in HSE06 moved by 0.05 eV in VASP at the same structures (root mean square), by 0.2 in a cell four times as large, and by 0.2 with 60% more starts, which moved a mean of six sites by 0.1. Most hardly moved, and a few by 1 eV or more. Those starts moved HSE06's vertical levels by 0.4 eV, and formation energies in both HSE06 and r²SCAN by 0.2, apart from two sites in Si₃N₄. Where we compared them, HSE06's gaps of such cells lay from about 1.5 eV under measured ones (SiO₂ and AlN) to about 1 over (Nb₂O₅), so whether a level near an edge is in a real film's gap isn't settled.", "check_against_measurements": "In HSE06, eleven vertical levels in amorphous oxides were 0.9 eV from measured absorption, photoemission and detrapping energies (root mean square), which misses our bar of 0.6, though an absorption also has the attraction that these leave out. The error in a change was 1.2 eV, against 2.1 for predicting none. HSE06's thermodynamic levels in two silicate glasses failed against redox potentials in melts: under 80% of pairs were in order, and changes were worse than predicting none. A melt compensates each charge and these cells don't, and the errors follow the defect's charge, by about 1 eV for each unit.", "definitions": "A level is the Fermi level at which two relaxed charges are equal in energy, whatever barrier lies between them. A vertical level keeps the atoms of its first charge, and has no attraction between electron and hole. Each method's edges are its own highest filled and lowest empty levels of the same cell with nothing added. They can be tail states, and they and the film's own traps can lie on the miscoordinated atoms that a fast quench leaves. U is the level at which a charge gains an electron less that at which it loses one. It is given only at sites where every carrier is on or beside the defect, and the spin on the Re changes in both steps with no bond between anions made or broken, so its mean needn't be the difference of the mean levels. A carrier counts as spread if under about half of it lies in a sphere of 15 atoms' volume. So small a cell can't hold a shallow, hydrogen-like state. A state with no unpaired electron is spin-restricted. Each method has its own state of each charge, which is the lowest that it found, except that one with a spread carrier has to be 0.7 eV lower to count, and one with a carrier trapped elsewhere 0.5 eV. Charges that weren't tried can be lower, as the film itself can trap further carriers. A bond is any contact within 0.45 Å of the covalent radii's sum that no third atom bridges at over 80°. Formation energies have the Fermi level at the method's own valence edge, and exchange atoms with hcp Re and ω-Zr. They leave out what the glass itself gained, where undoing the defect shows a gain. If the Re held all the change, its formal valence would be the charge plus 4. An atom's spin or share is that in its Voronoi cell.", "charges_tried": ["+3", "+2", "+1", "0", "−1"], "site": "4 of 6", "place_angstrom": [1.23, 9.45, 3.61], "bonds_of_the_Zr_that_was_there_in_r2scan": "O at 2.06, O at 2.11, O at 2.15, O at 2.17, O at 2.28, O at 2.32, O at 2.33, O at 2.39 Å", "the_host_cells_atoms_by_number_of_bonds_in_r2scan": {"O": {"2": 1, "3": 39, "4": 31, "5": 1}, "Zr": {"5": 1, "6": 10, "7": 18, "8": 6, "9": 1}}, "structure_before_relaxing_made_from_the_r2scan_host": {"lattice_angstrom": [[11.041, -0.107, 0.122], [-0.105, 10.782, 0.028], [0.122, 0.026, 10.953]], "positions_angstrom": {"O1": [5.51, 8.08, 8.32], "O2": [8.86, 9.59, 6.84], "O3": [7.61, 2.28, 3.08], "O4": [1.16, 2.98, 8.62], "O5": [11.15, 0.5, 3.02], "O6": [10.38, 8.75, 3.16], "O7": [1.52, 3.02, 2.98], "O8": [6.47, 6.99, 5.69], "O9": [3.62, 4.67, 4.07], "O10": [1.68, 5.75, 6.64], "O11": [10.13, 2.62, 3.97], "O12": [0.01, 10.02, 5.31], "O13": [8.97, 2.96, 6.81], "O14": [3.44, 6.19, 1.74], "O15": [5.95, 10.81, 1.0], "O16": [10.96, 1.45, 0.61], "O17": [1.36, 7.7, 2.43], "O18": [6.65, 10.37, 7.87], "O19": [3.98, 9.47, 10.57], "O20": [6.3, 4.5, 7.44], "O21": [0.98, 7.93, 10.6], "O22": [0.72, 5.46, 1.34], "O23": [4.55, 5.43, 10.55], "O24": [4.47, 9.23, 6.11], "O25": [5.47, 8.26, 1.84], "O26": [9.02, 11.32, 9.09], "O27": [6.74, 1.75, 6.03], "O28": [7.2, 5.17, 1.77], "O29": [3.93, 6.95, 5.13], "O30": [5.68, 6.32, 3.46], "O31": [2.52, 0.99, 10.52], "O32": [7.64, -1.32, 10.39], "O33": [5.76, 2.84, 0.75], "O34": [9.82, 8.29, 8.94], "O35": [1.56, 7.88, 5.03], "O36": [2.75, 9.08, 8.3], "O37": [1.91, 10.08, 1.52], "O38": [4.08, 3.5, 6.29], "O39": [7.22, 4.72, 9.86], "O40": [0.88, 5.55, 4.19], "O41": [8.94, 8.22, 0.98], "O42": [7.56, 8.13, 3.37], "O43": [6.88, 9.59, 5.28], "O44": [6.84, 4.45, 4.73], "O45": [9.06, 0.79, 5.12], "O46": [0.67, 7.89, 7.31], "O47": [8.34, 10.53, 2.71], "O48": [5.5, -0.41, 3.36], "O49": [9.83, 6.15, 10.54], "O50": [5.21, 0.97, 9.47], "O51": [3.99, 3.34, 8.91], "O52": [4.86, 1.91, 4.15], "O53": [9.47, 3.35, 9.7], "O54": [9.57, 6.08, 2.7], "O55": [1.84, 5.56, 9.3], "O56": [7.26, 2.23, 8.6], "O57": [9.19, 7.46, 5.36], "O58": [6.47, 7.07, 10.67], "O59": [8.13, 1.59, 0.54], "O60": [2.18, 0.72, 4.27], "O61": [10.13, 5.5, 7.65], "O62": [3.83, 1.21, 1.72], "O63": [4.37, 0.84, 7.04], "O64": [9.39, 4.86, 4.84], "O65": [3.43, 8.74, 3.34], "O66": [2.5, 3.34, 0.59], "O67": [1.54, 2.87, 5.88], "O68": [10.7, 0.94, 7.19], "O69": [9.55, 3.51, 1.63], "O70": [7.68, 6.7, 8.24], "O71": [0.52, 10.59, 9.18], "O72": [4.08, 5.98, 7.49], "Zr73": [10.72, 9.62, 7.65], "Zr74": [2.8, 7.58, 6.77], "Zr75": [7.3, 9.25, 1.59], "Zr76": [3.0, 2.78, 4.47], "Zr77": [8.45, 4.33, 8.25], "Zr78": [0.15, 6.69, 9.0], "Zr79": [5.44, 2.51, 7.7], "Zr80": [7.26, 0.61, 10.04], "Zr81": [8.38, 7.53, 10.12], "Zr82": [1.66, 1.44, 1.62], "Zr83": [7.89, 3.7, 0.48], "Zr84": [10.78, 4.38, 3.03], "Zr85": [10.85, 1.71, 9.5], "Zr86": [5.32, 11.05, 5.41], "Zr87": [4.04, 9.83, 1.67], "Zr88": [5.87, 1.57, 2.38], "Zr89": [5.1, 5.24, 5.52], "Zr90": [5.41, 8.26, 4.19], "Zr91": [10.85, 6.29, 5.84], "Zr92": [1.96, 9.71, 10.28], "Zr93": [7.88, 6.15, 3.91], "Zr94": [2.4, 4.1, 7.58], "Zr95": [9.0, 9.47, 4.52], "Zr96": [2.4, 5.25, 0.23], "Zr97": [5.48, 6.19, 1.32], "Zr98": [2.59, 6.54, 3.58], "Zr99": [8.26, 3.01, 4.91], "Zr100": [0.26, 1.38, 5.06], "Zr101": [9.49, 1.45, 2.2], "Zr102": [7.15, 8.35, 7.05], "Zr103": [4.1, 2.28, 10.67], "Zr104": [10.69, 7.28, 1.55], "Zr105": [8.44, 0.9, 7.16], "Zr106": [4.62, 9.93, 8.41], "Zr107": [5.67, 6.0, 8.92], "Re108": [1.23, 9.45, 3.61]}}, "gap_in_hse06_ev": 4.98, "gap_in_r2scan_ev": 3.82, "levels": [{"charges": "+3/+2", "above_valence_edge_in_hse06_ev": 1.86, "below_conduction_edge_in_hse06_ev": 3.11, "above_valence_edge_in_r2scan_ev": 1.29}, {"charges": "+2/+1", "above_valence_edge_in_hse06_ev": 2.38, "below_conduction_edge_in_hse06_ev": 2.6, "above_valence_edge_in_r2scan_ev": 1.71}, {"charges": "+1/0", "above_valence_edge_in_hse06_ev": 3.26, "below_conduction_edge_in_hse06_ev": 1.72, "above_valence_edge_in_r2scan_ev": 2.65}, {"charges": "0/−1", "above_valence_edge_in_hse06_ev": 4.18, "below_conduction_edge_in_hse06_ev": 0.8, "above_valence_edge_in_r2scan_ev": 3.33}], "vertical_levels": [{"from_charge": "+3", "to_charge": "+2", "above_valence_edge_in_hse06_ev": 2.85, "below_conduction_edge_in_hse06_ev": 2.13}, {"from_charge": "+2", "to_charge": "+3", "above_valence_edge_in_hse06_ev": 0.82, "below_conduction_edge_in_hse06_ev": 4.16}, {"from_charge": "+2", "to_charge": "+1", "above_valence_edge_in_hse06_ev": 3.56, "below_conduction_edge_in_hse06_ev": 1.42}, {"from_charge": "+1", "to_charge": "+2", "above_valence_edge_in_hse06_ev": 1.32, "below_conduction_edge_in_hse06_ev": 3.66}, {"from_charge": "+1", "to_charge": "0", "above_valence_edge_in_hse06_ev": 4.52, "below_conduction_edge_in_hse06_ev": 0.45}, {"from_charge": "0", "to_charge": "+1", "above_valence_edge_in_hse06_ev": 1.87, "below_conduction_edge_in_hse06_ev": 3.11}, {"from_charge": "−1", "to_charge": "0", "above_valence_edge_in_hse06_ev": 2.9, "below_conduction_edge_in_hse06_ev": 2.08}], "u_by_charge_in_hse06_ev": {"+2": 0.52, "+1": 0.88, "0": 0.91}, "states_in_hse06": [{"charge": "+3", "unpaired_electrons": 0, "lowest_of_the_charges_tried_at_fermi_levels": "below 1.86 eV", "formation_energy_in_r2scan_ev": 3.0, "correction_included_in_hse06_ev": 0.61, "bonds_of_the_added_Re": "O at 1.79, O at 1.80, O at 1.83, O at 1.97, O at 2.08, O at 2.16, O at 2.19 Å", "unpaired_electrons_tried_in_either_method": [0], "starts": {"HSE06": 1, "r²SCAN": 7}, "largest_force_ev_per_angstrom": 0.043, "relaxed_positions_of_atoms_that_moved_over_0.15_angstrom": {"O1": [5.45, 8.16, 8.43], "O6": [10.59, 8.88, 3.08], "O7": [1.63, 2.85, 3.07], "O12": [0.0, 9.95, 5.12], "O24": [4.68, 9.25, 6.19], "O35": [1.54, 8.07, 4.87], "O37": [1.82, 10.02, 1.63], "O57": [9.34, 7.46, 5.18], "O58": [6.56, 7.12, 10.78], "O60": [2.15, 0.03, 4.1], "O67": [1.62, 2.65, 5.83], "O68": [10.69, 0.81, 7.07], "O70": [7.64, 6.91, 8.27], "Zr74": [2.85, 7.46, 6.89], "Zr76": [3.08, 2.95, 4.48], "Zr91": [10.75, 6.17, 5.84], "Zr102": [7.0, 8.47, 7.08], "Re108": [1.24, 9.3, 3.59]}}, {"charge": "+2", "unpaired_electrons": 1, "carriers": "on or beside the defect", "lowest_of_the_charges_tried_at_fermi_levels": "above 1.86 eV and below 2.38 eV", "formation_energy_in_r2scan_ev": 4.29, "correction_included_in_hse06_ev": 0.27, "bonds_of_the_added_Re": "O at 1.85, O at 1.87, O at 1.87, O at 1.97, O at 1.99, O at 2.28, O at 2.35 Å", "atoms_with_most_spin": [{"atom": "Re108", "spin": 0.74}], "other_minima": [{"uncorrected_energy_over_this_in_hse06_ev": 0.11, "unpaired_electrons": 1}], "unpaired_electrons_tried_in_either_method": [1], "starts": {"HSE06": 2, "r²SCAN": 8}, "largest_force_ev_per_angstrom": 0.013, "relaxed_positions_of_atoms_that_moved_over_0.15_angstrom": {"O7": [1.58, 2.87, 3.05], "O12": [-0.06, 9.95, 5.18], "O24": [4.61, 9.25, 6.19], "O35": [1.59, 8.12, 4.86], "O60": [2.08, 0.16, 4.07], "O65": [3.58, 8.56, 3.25], "O67": [1.6, 2.69, 5.82], "O68": [10.7, 0.83, 7.09], "O70": [7.64, 6.87, 8.25], "Zr76": [3.06, 2.97, 4.46], "Zr102": [7.0, 8.45, 7.08], "Re108": [1.05, 9.42, 3.62]}}, {"charge": "+1", "unpaired_electrons": 2, "carriers": "on or beside the defect", "lowest_of_the_charges_tried_at_fermi_levels": "above 2.38 eV and below 3.26 eV", "formation_energy_in_r2scan_ev": 6.0, "correction_included_in_hse06_ev": 0.07, "bonds_of_the_added_Re": "O at 1.97, O at 1.97, O at 1.97, O at 2.01, O at 2.07, O at 2.14, O at 2.33 Å", "atoms_with_most_spin": [{"atom": "Re108", "spin": 1.46}], "other_minima": [{"uncorrected_energy_over_this_in_hse06_ev": 0.52, "unpaired_electrons": 0}], "unpaired_electrons_tried_in_either_method": [0, 2], "starts": {"HSE06": 2, "r²SCAN": 12}, "largest_force_ev_per_angstrom": 0.042, "relaxed_positions_of_atoms_that_moved_over_0.15_angstrom": {"O5": [11.02, 0.6, 2.95], "O7": [1.58, 2.88, 3.05], "O12": [0.03, 9.92, 5.17], "O24": [4.65, 9.23, 6.17], "O57": [9.28, 7.43, 5.23], "O60": [2.07, 0.31, 4.1], "O67": [1.63, 2.68, 5.84], "O68": [10.71, 0.81, 7.07], "O70": [7.65, 6.87, 8.26], "Zr100": [0.27, 1.29, 4.94], "Zr102": [7.04, 8.46, 7.06], "Re108": [1.28, 9.26, 3.66]}}, {"charge": "0", "unpaired_electrons": 3, "carriers": "on or beside the defect", "lowest_of_the_charges_tried_at_fermi_levels": "above 3.26 eV and below 4.18 eV", "formation_energy_in_r2scan_ev": 8.65, "bonds_of_the_added_Re": "O at 1.91, O at 1.96, O at 1.99, O at 2.13, O at 2.17, O at 2.31 Å", "atoms_with_most_spin": [{"atom": "Re108", "spin": 2.25}, {"atom": "O6", "spin": 0.13, "from_the_added_atom_angstrom": 2.0, "bonds": "Re at 1.96, Zr at 2.11, Zr at 2.22 Å"}, {"atom": "O35", "spin": 0.12, "from_the_added_atom_angstrom": 2.0, "bonds": "Re at 1.99, Zr at 2.25, Zr at 2.26, Zr at 2.31 Å"}, {"atom": "O17", "spin": 0.1, "from_the_added_atom_angstrom": 1.9, "bonds": "Re at 1.91, Zr at 2.08, Zr at 2.12 Å"}], "other_minima": [{"uncorrected_energy_over_this_in_hse06_ev": 0.31, "unpaired_electrons": 1}], "unpaired_electrons_tried_in_either_method": [1, 3], "starts": {"HSE06": 2, "r²SCAN": 13}, "largest_force_ev_per_angstrom": 0.018, "relaxed_positions_of_atoms_that_moved_over_0.15_angstrom": {"O17": [1.42, 7.56, 2.34], "O24": [4.62, 9.25, 6.15], "O60": [2.16, 0.96, 4.13], "Zr82": [1.61, 1.4, 1.78], "Re108": [1.29, 9.07, 3.5]}}, {"charge": "−1", "unpaired_electrons": 2, "carriers": "on or beside the defect", "lowest_of_the_charges_tried_at_fermi_levels": "above 4.18 eV", "formation_energy_in_r2scan_ev": 11.98, "correction_included_in_hse06_ev": 0.05, "bonds_of_the_added_Re": "O at 1.92, O at 2.06, O at 2.11, O at 2.12, O at 2.15, O at 2.44 Å", "atoms_with_most_spin": [{"atom": "Re108", "spin": 1.63}], "other_minima": [{"uncorrected_energy_over_this_in_hse06_ev": 0.19, "unpaired_electrons": 4, "carriers": "some trapped elsewhere in the film"}, {"uncorrected_energy_over_this_in_hse06_ev": 0.34, "unpaired_electrons": 0}, {"uncorrected_energy_over_this_in_hse06_ev": 0.35, "unpaired_electrons": 2}], "unpaired_electrons_tried_in_either_method": [0, 2, 4], "starts": {"HSE06": 4, "r²SCAN": 13}, "largest_force_ev_per_angstrom": 0.023, "relaxed_positions_of_atoms_that_moved_over_0.15_angstrom": {"O5": [11.05, 0.64, 3.0], "O6": [10.56, 8.82, 3.12], "O14": [3.48, 6.04, 1.8], "O37": [1.78, 10.02, 1.45], "O65": [3.53, 8.54, 3.33], "Zr95": [9.15, 9.48, 4.46], "Zr98": [2.68, 6.42, 3.65], "Re108": [1.61, 9.25, 3.41]}}]}